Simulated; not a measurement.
{"formula": "YTe3", "space_group": "Cmcm", "property": "formation and cohesive energy", "units": {"formation energy": "eV per atom", "cohesive energy": "eV per atom"}, "notes": ["These energies are for 0 K, without zero-point motion, and without spin–orbit coupling unless their method names it.", "The starting structure is a calculated one from the Materials Project, with 8 atoms in the primitive cell.", "A method without structure_from relaxed the crystal itself. Its time sums all of its runs on this crystal, with any search of magnetic orders. A method with structure_from starts from that ground state, whose runs its time leaves out, and so does one with relaxed_again_from, which then relaxes the crystal by its own method. Runs on elements and free atoms, which many crystals share, are mostly left out too. Machines differ, so like runs' times can differ severalfold. K-points are counted before symmetry."], "caution": "Some of these results are doubtful; see the notes after them.", "calculated": {"the local density approximation": [{"method": "LDA", "program": "our DFT code", "notes": ["Its PAW files were made for PBE, and in tests two programs' LDA formation energies typically differed by 0.01 eV per atom, and by 0.02 in oxides."], "values": {"formation energy": -0.979}, "vCPU_hours": 0.11, "longest_run": "Our DFT code, LDA single point with band energies (8 atoms, 200 k-points, bands at 179 k-points): 18 s on 4 vCPUs (AMD EPYC)"}], "GGAs": [{"method": "BLYP", "program": "our DFT code", "caution": "Some of these results are doubtful; see the notes after them.", "values": {"formation energy": -0.881}, "vCPU_hours": 0.64, "longest_run": "Our DFT code, BLYP relaxation (8 atoms, 144 k-points, 26 steps): 1.7 min on 4 vCPUs (AMD EPYC)", "notes_on_the_results": {"notes": ["Its layers, chains or molecules are all but unbound in this functional, so its volume probably depends on where the relaxation stopped."]}}, {"method": "PBE", "program": "our DFT code", "values": {"formation energy": -0.93}, "vCPU_hours": 0.17, "longest_run": "Our DFT code, PBE relaxation (8 atoms, 144 k-points, 9 steps): 25 s on 4 vCPUs (AMD EPYC)"}, {"method": "PBEsol", "program": "our DFT code", "values": {"formation energy": -0.963}, "vCPU_hours": 0.14, "longest_run": "Our DFT code, PBEsol single point with band energies (8 atoms, 200 k-points, bands at 179 k-points): 18 s on 4 vCPUs (AMD EPYC)"}, {"method": "revPBE", "program": "our DFT code", "caution": "Some of these results are doubtful; see the notes after them.", "values": {"formation energy": -0.926}, "vCPU_hours": 0.26, "longest_run": "Our DFT code, revPBE relaxation (8 atoms, 144 k-points, 15 steps): 54 s on 4 vCPUs (AMD EPYC)", "notes_on_the_results": {"notes": ["Its layers, chains or molecules are all but unbound in this functional, so its volume probably depends on where the relaxation stopped."]}}, {"method": "RPBE", "program": "our DFT code", "caution": "Some of these results are doubtful; see the notes after them.", "values": {"formation energy": -0.901}, "vCPU_hours": 0.21, "longest_run": "Our DFT code, RPBE relaxation (8 atoms, 144 k-points, 10 steps): 29 s on 4 vCPUs (AMD EPYC)"}], "GGAs with dispersion forces": [{"method": "BEEF-vdW", "program": "VASP 6.6.1", "values": {"formation energy": -0.897}}, {"method": "optB86b-vdW", "program": "VASP 6.6.1", "values": {"formation energy": -0.962}}, {"method": "PBE+D3", "program": "our DFT code", "values": {"formation energy": -0.972}, "vCPU_hours": 0.13, "longest_run": "Our DFT code, PBE+D3 relaxation (8 atoms, 144 k-points, 7 steps): 16 s on 4 vCPUs (AMD EPYC)"}, {"method": "rev-vdW-DF2", "program": "VASP 6.6.1", "values": {"formation energy": -0.955}}, {"method": "revPBE+D3", "program": "our DFT code", "values": {"formation energy": -0.995}, "vCPU_hours": 0.2, "longest_run": "Our DFT code, revPBE+D3 relaxation (8 atoms, 480 k-points, 7 steps): 31 s on 16 vCPUs (Intel Xeon)"}, {"method": "rVV10", "program": "VASP 6.6.1", "values": {"formation energy": -0.881}}, {"method": "vdW-DF-cx", "program": "VASP 6.6.1", "values": {"formation energy": -0.973}}, {"method": "vdW-DF2", "program": "VASP 6.6.1", "values": {"formation energy": -0.849}}, {"method": "vdW-DF3-opt2", "program": "VASP 6.6.1", "values": {"formation energy": -0.958}}], "meta-GGAs": [{"method": "LAK", "program": "VASP 6.6.1", "values": {"formation energy": -0.909}, "notes_on_the_results": {"notes": ["Its formation energy is from hcp Y (space group P6_3/mmc, ferromagnetic in LAK, unlike the real metal) and trigonal Te (space group P3_121)."]}}, {"method": "MS2", "program": "VASP 6.6.1", "values": {"formation energy": -1.026}, "notes_on_the_results": {"notes": ["Its formation energy is from hcp Y (space group P6_3/mmc, ferromagnetic in MS2, unlike the real metal) and trigonal Te (space group P3_121)."]}}, {"method": "revTPSS", "program": "VASP 6.6.1", "notes": ["In our tests this functional took one or more elements, which it isn't run on, to energies that seem too low by over 0.1 eV per atom. A compound could do the same."], "values": {"formation energy": -1.022}}, {"method": "r²SCAN", "program": "our DFT code", "values": {"formation energy": -1.059, "cohesive energy": 3.79}, "vCPU_hours": 0.31, "longest_run": "Our DFT code, r²SCAN relaxation (8 atoms, 480 k-points, 6 steps): 16 s on 16 vCPUs (AMD EPYC)", "notes_on_the_results": {"notes": ["Its formation energy is from hcp Y (space group P6_3/mmc, ferromagnetic in r²SCAN, unlike the real metal; the moments lower it by about 40 meV per atom) and trigonal Te (space group P3_121)."]}}, {"method": "r²SCAN", "program": "VASP 6.6.1", "values": {"formation energy": -1.056, "cohesive energy": 3.79}, "notes_on_the_results": {"notes": ["Its formation energy is from hcp Y (space group P6_3/mmc, ferromagnetic in r²SCAN, unlike the real metal; the moments lower it by about 40 meV per atom) and trigonal Te (space group P3_121)."]}}, {"method": "r²SCAN+D3", "program": "our DFT code", "values": {"formation energy": -1.086}, "vCPU_hours": 0.23, "longest_run": "Our DFT code, r²SCAN+D3 relaxation (8 atoms, 144 k-points, 7 steps): 14 s on 16 vCPUs (AMD EPYC)", "notes_on_the_results": {"notes": ["Its formation energy is from hcp Y (space group P6_3/mmc, ferromagnetic in r²SCAN+D3, unlike the real metal; the moments lower it by about 40 meV per atom) and trigonal Te (space group P3_121)."]}}, {"method": "r²SCAN+D4", "program": "our DFT code", "values": {"formation energy": -1.076}, "vCPU_hours": 0.21, "longest_run": "Our DFT code, r²SCAN+D4 relaxation (8 atoms, 480 k-points, 8 steps): 85 s on 4 vCPUs (Intel Xeon Platinum 8488C)", "notes_on_the_results": {"notes": ["Its formation energy is from hcp Y (space group P6_3/mmc, ferromagnetic in r²SCAN+D4, unlike the real metal; the moments lower it by about 40 meV per atom) and trigonal Te (space group P3_121)."]}}, {"method": "r²SCAN+rVV10", "program": "our DFT code", "values": {"formation energy": -1.082, "cohesive energy": 4.05}, "vCPU_hours": 0.27, "longest_run": "Our DFT code, r²SCAN+rVV10 relaxation (8 atoms, 480 k-points, 7 steps): 23 s on 16 vCPUs (AMD EPYC)", "notes_on_the_results": {"notes": ["Its formation energy is from hcp Y (space group P6_3/mmc, ferromagnetic in r²SCAN+rVV10, unlike the real metal; the moments lower it by about 40 meV per atom) and trigonal Te (space group P3_121)."]}}, {"method": "SCAN", "program": "VASP 6.6.1", "values": {"formation energy": -1.045}, "notes_on_the_results": {"notes": ["Its formation energy is from hcp Y (space group P6_3/mmc, ferromagnetic in SCAN, unlike the real metal) and trigonal Te (space group P3_121)."]}}, {"method": "r²SCAN+rVV10, corrected for spin–orbit coupling", "program": "our DFT code", "structure_from": "r²SCAN+rVV10", "spin_orbit_shift_from": {"formation energy": "r²SCAN+rVV10+SOC in our DFT code"}, "values": {"formation energy": -1.075}, "vCPU_hours": 0.084, "longest_run": "Our DFT code, r²SCAN+rVV10+SOC single point with density of states (8 atoms, 100 k-points, 800-point k-mesh for the density of states): 19 s on 16 vCPUs (Intel Xeon)", "notes_on_the_results": {"notes": ["Its formation energy is from hcp Y (space group P6_3/mmc, ferromagnetic in r²SCAN+rVV10, unlike the real metal; the moments lower it by about 40 meV per atom) and trigonal Te (space group P3_121)."]}}, {"method": "r²SCAN, corrected for spin–orbit coupling", "program": "our DFT code", "structure_from": "r²SCAN", "spin_orbit_shift_from": {"formation energy": "r²SCAN+SOC in our DFT code"}, "values": {"formation energy": -1.052}, "vCPU_hours": 0.11, "longest_run": "Our DFT code, r²SCAN+SOC single point with density of states (8 atoms, 100 k-points, 800-point k-mesh for the density of states): 24 s on 16 vCPUs (AMD EPYC)", "notes_on_the_results": {"notes": ["Its formation energy is from hcp Y (space group P6_3/mmc, ferromagnetic in r²SCAN, unlike the real metal; the moments lower it by about 40 meV per atom) and trigonal Te (space group P3_121)."]}}], "hybrid functionals": [{"method": "B3LYP", "program": "our DFT code", "caution": "Some of these results are doubtful; see the notes after them.", "values": {"formation energy": -0.986}, "vCPU_hours": 16, "longest_run": "Our DFT code, B3LYP relaxation (8 atoms, 72 k-points, 15 steps): 37 min on 16 vCPUs (Intel Xeon)", "notes_on_the_results": {"notes": ["Its formation energy is from hcp Y (space group P6_3/mmc, antiferromagnetic in the lowest state that our search found in B3LYP, unlike the real metal) and trigonal Te (space group P3_121).", "Its layers, chains or molecules are all but unbound in this functional, so its volume probably depends on where the relaxation stopped."]}}, {"method": "HSE06+D3", "program": "our DFT code", "values": {"formation energy": -1.144}, "vCPU_hours": 2.9, "longest_run": "Our DFT code, HSE06+D3 relaxation (8 atoms, 72 k-points, 7 steps): 10 min on 16 vCPUs (Intel Xeon)", "notes_on_the_results": {"notes": ["Its formation energy is from hcp Y (space group P6_3/mmc, antiferromagnetic in the lowest state that our search found in HSE06+D3, unlike the real metal) and trigonal Te (space group P3_121)."]}}, {"method": "HSEsol", "program": "our DFT code", "values": {"formation energy": -1.094}, "vCPU_hours": 2.1, "longest_run": "Our DFT code, HSEsol relaxation (8 atoms, 72 k-points, 6 steps): 7.1 min on 16 vCPUs (AMD EPYC)", "notes_on_the_results": {"notes": ["Its formation energy is from hcp Y (space group P6_3/mmc, ferromagnetic in the lowest state that our search found in HSEsol, unlike the real metal) and trigonal Te (space group P3_121)."]}}, {"method": "PBE0", "program": "our DFT code", "values": {"formation energy": -1.051}, "vCPU_hours": 1.6, "longest_run": "Our DFT code, PBE0 relaxation (8 atoms, 72 k-points, 5 steps): 5.5 min on 16 vCPUs (AMD EPYC)", "notes_on_the_results": {"notes": ["Its formation energy is from hcp Y (space group P6_3/mmc, ferromagnetic in the lowest state that our search found in PBE0, unlike the real metal) and trigonal Te (space group P3_121)."]}}, {"method": "r²SCAN0", "program": "our DFT code", "values": {"formation energy": -1.113}, "vCPU_hours": 1.6, "longest_run": "Our DFT code, r²SCAN0 relaxation (8 atoms, 72 k-points, 5 steps): 5.4 min on 16 vCPUs (AMD EPYC)", "notes_on_the_results": {"notes": ["Its formation energy is from hcp Y (space group P6_3/mmc, antiferromagnetic in the lowest state that our search found in r²SCAN0, unlike the real metal) and trigonal Te (space group P3_121)."]}}, {"method": "r²SCANh", "program": "our DFT code", "values": {"formation energy": -1.084}, "vCPU_hours": 1.4, "longest_run": "Our DFT code, r²SCANh relaxation (8 atoms, 72 k-points, 4 steps): 4.7 min on 16 vCPUs (AMD EPYC)", "notes_on_the_results": {"notes": ["Its formation energy is from hcp Y (space group P6_3/mmc, ferromagnetic in the lowest state that our search found in r²SCANh, unlike the real metal; the moments lower it by about 75 meV per atom) and trigonal Te (space group P3_121)."]}}]}, "without_a_value": [{"methods": ["AM05 in VASP"], "why": "Our set-up doesn't run it."}, {"methods": ["optB88-vdW in VASP"], "why": "Our set-up doesn't run it."}, {"methods": ["OFR2 in VASP"], "why": "Our set-up doesn't run it."}], "notes_on_the_results": {"notes_on_several_methods": [{"methods": ["BLYP", "revPBE", "RPBE", "B3LYP"], "note": "Its relaxation moved far from the starting structure, so its bonding may differ from the real crystal's."}]}}